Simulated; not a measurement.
{"formula": "Fe2CuGa", "space_group": "P4/mmm", "property": "magnetic ground state among collinear orders", "method": {"name": "r²SCAN", "program": "our DFT code", "known_error": "On metals of V to Ni other than oxides and halides in our tests, it told rightly whether a magnet has a net moment or is an antiferromagnet in 82 of 96, made strong magnets' net moments 14% too large on average, and gave moments to 13 of 22 that have no magnetic order. Its competing phases and elements may have used any of our builds. Put on one zero, their energies agreed within 0.13 meV per atom in nine of ten, but about one magnetic run in fifty ended in another state."}, "notes": ["The moments are spins alone, and a site's is that within a sphere whose radius is about 0.4 of its atom's shortest bond.", "Moments that are too large can reverse the polarisation's sign, as they do in iron.", "r²SCAN puts the magnetic metals Cr, Fe and Co too low in energy beside many of their compounds, so one that has been made can seem unstable, most of all where that element is among its competing phases.", "In our tests r²SCAN made most magnetic metals' net moments too large, a few by over half. A weak moment can be several times too large, and even a large one may not be real."], "caution": "Some of these results are doubtful; see the notes after them.", "structure": {"cell": {"a": 3.551, "c": 3.873}, "sites": [["Fe", "2e", 0, 0.5, 0.5], ["Cu", "1a", 0, 0, 0], ["Ga", "1c", 0.5, 0.5, 0]], "relaxed_in": "r²SCAN", "starting_structure": "a calculated one from the Alexandria database"}, "values": {"magnetic_order": "ferromagnetic", "kind_of_order_is_decided_in_this_method": true, "net_moment_μB_per_formula_unit": 5.09, "magnetisation_T": 1.21, "site_moments_μB": {"Fe": 2.71, "Ga": -0.1}, "spin_polarisation_at_fermi_level_percent": -34, "list_of_orders": [{"order": "parallel spins", "energy_meV_per_magnetic_atom": 0}, {"order": "spins opposed in none of the Fe–Fe pairs at 2.51 Å, none at 3.55 Å and half at 3.87 Å", "energy_meV_per_magnetic_atom": 30}, {"order": "spins opposed in none of the Fe–Fe pairs at 2.51 Å, none at 3.55 Å and all at 3.87 Å", "energy_meV_per_magnetic_atom": 59}, {"order": "spins opposed in half of the Fe–Fe pairs at 2.51 Å, half at 3.55 Å and none at 3.87 Å", "energy_meV_per_magnetic_atom": 218}, {"order": "spins opposed in all of the Fe–Fe pairs at 2.51 Å, none at 3.55 Å and none at 3.87 Å", "energy_meV_per_magnetic_atom": 483}]}, "measured": ["Measured on Fe2CuGa (F-43m): saturation moment per atom 0.85 μB (polycrystal, 5 K, SQUID magnetometry at 5 T).", "Measured on Fe2CuGa (F-43m): saturation moment per atom 0.9 μB (polycrystal, 5 K, SQUID magnetometry at 5 T)."], "ground_state": {"method": "r²SCAN", "program": "our DFT code", "energy_above_hull_meV_per_atom": 56}, "repeats": [{"of": "relaxation and ground state", "report": ["VASP relaxed Fe₂CuGa again in r²SCAN, from our DFT code's structure but with its own starting spins, with VASP's own PAW files and energies of the elements. Our DFT code's values are in brackets.", "It has space group P4/mmm, with a = 3.548 Å (3.551 Å), c = 3.874 Å (3.873 Å).", "Formation energy: −0.063 eV per atom (−0.064).", "Volume: 12.19 Å³ per atom (12.21).", "Gap: 0.00 eV (0.00).", "Net moment: 5.09 μB per formula unit (5.09).", "Largest site moment: 2.71 μB (2.71).", "Magnetism: ferromagnetic, with a net moment of 5.09 μB per formula unit (μ₀M = 1.215 T). The moments within atomic spheres, whose radii are about 0.4 of each atom's shortest bond and so grow with it, are Fe 2.71, Ga −0.10 μB.", "This is the lowest state found from 11 collinear starts. On the structure relaxed from parallel spins, rougher runs with fewer k-points give the states these energies in meV per Fe, by the share of Fe–Fe pairs that are opposed: parallel, 0; none at 2.51 Å, none at 3.54 Å and half at 3.89 Å, +32; none at 2.51 Å, none at 3.54 Å and all at 3.89 Å, +55; half at 2.51 Å, half at 3.54 Å and none at 3.89 Å, +223; all at 2.51 Å, none at 3.54 Å and none at 3.89 Å, +479. With each relaxed and with the full k-points, the best other state of short period (none at 2.51 Å, none at 3.54 Å and all at 3.89 Å) lies 56 meV per Fe higher. An order that turns over less often, as with two layers up and two down, or unevenly, as with one spin in four, lies closer to parallel spins, at +32 meV per Fe in the rougher runs, but isn't counted as the best other state. The list leaves out further states, from +255 up."], "run_times": {"this_calculation": ["VASP, r²SCAN single point, 13 runs (light settings): from 71 s (4 atoms, 5×5×5 k-mesh, spin-polarised) to 54 min (8 atoms, 300 k-points, spin-polarised) on 4 vCPUs, summing to 2.9 h.", "VASP, r²SCAN single point, 3 runs (spin-polarised): from 8.6 min (8 atoms, 486 k-points) to 14 min (16 atoms, 192 k-points, light settings) on 16 vCPUs, summing to 32 min.", "The learned potential PET-OMat, finite-difference Hessian to precondition DFT's relaxation, 7 runs: from 8 s to 16 s (both of those: 8 atoms) on 4 vCPUs, summing to 88 s.", "VASP, r²SCAN relaxation, 7 runs (spin-polarised): from 2.5 min (4 atoms, 392 k-points, 3 steps) to 95 min (16 atoms, 90 k-points, 12 steps) on 16 vCPUs, summing to 3.6 h.", "VASP, r²SCAN single point with band energies (4 atoms, 2,178 k-points, bands at 228 k-points, spin-polarised): 5.5 min on 16 vCPUs (Intel Xeon).", "Together these used 79 vCPU-hours."]}}], "notes_on_the_results": {"notes": ["By their coarse meshes of k-points, the list's energies can be several meV off.", "The polarisation is averaged over about 0.1 eV, and is negative since it favours the minority spin.", "This is the lowest state found from 11 collinear starts. The list's distances and energies, per Fe, are from rougher runs with fewer k-points, on the structure relaxed from parallel spins. With the two compared states relaxed and with the full k-points, the best other state of short period (spins opposed in none of the pairs at 2.51 Å, none at 3.55 Å and all at 3.87 Å) lies 56 meV per Fe higher. An order that turns over less often, as with two layers up and two down, or unevenly, as with one spin in four, lies closer to parallel spins, at +30 meV per Fe in the rougher runs, but isn't counted as the best other state. The list leaves out further states, from +250 up."]}}